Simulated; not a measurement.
{"formula": "SrGa2H2", "space_group": "P-3m1", "property": "optical response and colour of a metal", "method": {"name": "r²SCAN", "program": "dft", "known_error": "In our tests on 21 metals, its reflectance near 633 nm missed the measured one by 4 percentage points in the median, but by 19 to 28 in copper, TiN and AuAl₂, and in an earlier test by 38 in VN."}, "notes": ["The spectrum is that of independent particles, without local fields or spin–orbit coupling. The free electrons' damping isn't calculated, but taken as 0.1 eV. The transitions between bands are smeared by 0.1 eV, and their lifetimes, which would smooth peaks and dips, are left out.", "A reflectance is a flat surface's at normal incidence, and the colour is that of its mirror reflection in daylight. They and ε are means over polarisations. The film is free-standing and has that mean ε, and the sunlight is AM1.5G. The sphere is far smaller than the wavelength, and a value for a range is a mean over photon energy."], "caution": "Some of these results are doubtful; see the notes after them.", "structure": {"cell": {"a": 4.375, "c": 4.722}, "sites": [["Sr", "1a", 0, 0, 0], ["Ga", "2d", "1/3", "2/3", 0.4636], ["H", "2d", "1/3", "2/3", 0.1089]], "relaxed_in": "r²SCAN", "starting_structure": "a measured one, of the deuterated compound, from the Crystallography Open Database"}, "values": {"unscreened_plasma_energy_of_free_electrons_eV": null, "polarisation_of_plasmon_and_onset": "none, as they are those of the mean ε", "lowest_plasmon_eV": null, "interband_onset_eV": null, "reflectance_percent": {"450 nm": 42, "550 nm": 41, "633 nm": 42, "650 nm": 42}, "permittivity_at_633_nm": {"ε1": 9.4, "ε2": 12}, "interband_ε2": {"0.5 eV": 3.0, "0.75 eV": 0.51, "1 eV": 3.8, "1.25 eV": 7.0, "1.5 eV": 13, "2 eV": 12, "3 eV": 16, "5 eV": 6.8}, "colour_CIELAB": {"L*": 70, "a*": 1, "b*": -1, "C*": 2}, "sunlight_absorbed_by_an_opaque_piece_percent": 60, "daylight_through_a_10_nm_film_percent": 35, "width_of_hyperbolic_range_eV": 0.0, "absorption_of_a_small_sphere_in_water_um2_per_um3": {"400 to 700 nm": 8.8, "700 to 1350 nm": 1.7}, "mean_interband_ε2_from_800_to_2500_nm": 5.0}, "ground_state": {"method": "r²SCAN", "program": "dft", "energy_above_hull_meV_per_atom": 0, "magnetic_order": "none"}, "notes_on_the_results": {"notes": ["In this method it is a semimetal, whose few free carriers depend on how the Fermi level is smeared. Their plasma energy comes out about 1.2 eV (1.3 across c and 1.0 along c), which is too rough to count as a value, and the plasmon gets none either.", "Up to 8 eV, the mean ε₂ of the transitions between bands has local peaks of 15 at 1.7 eV and 17 at 3.3 eV. It is already over 1 at 0.3 eV, the lowest energy that is looked at, so no onset is given.", "At 633 nm, by axis, ε is 7.9 + 18i across c and 12 + 1.0i along c. Depending on the polarisation, it reflects 47% across c and 31% along c, a contrast of 16 points.", "The absorption of a small sphere of it in water has no strong, clear peak between 0.5 and 5 eV, but rises to 92 μm² per μm³ by 5 eV. The sphere's plasmon needs ε₁ near −3.5 and a small ε₂.", "From 3.35 eV to 4.82 eV, ε₁ is negative for one polarisation and positive for another, and that is the widest of several such stretches. But to count as hyperbolic it has to be larger in size than ε₂ in both, and no such range is 0.05 eV wide. Within that stretch it comes nearest at 3.92 eV, where ε is −5.8 + 9.6i across c and 8.9 + 9.8i along c."]}, "run_times": {"this_property": ["r²SCAN single point with independent-particle optics (5 atoms, 900 k-points, 30 empty bands): 13 min on 4 vCPUs (AMD EPYC)."]}}